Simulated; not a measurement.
{"formula": "V5Mn4Ru", "space_group": "P4/mmm", "property": "Bader charges", "method": {"name": "r²SCAN, with Bader's analysis of the density", "program": "our DFT code", "known_error": "In our tests on over 100 crystals, our DFT code's and VASP's mean charges of an element differed by 0.01 e in the median, and by about 0.3 e at most, in perchlorates, where our DFT code's match a calculation with all the electrons."}, "notes": ["Sites are numbered by element in the order of the structure's list, and are given only where an element's atoms differ by 0.05 e or more.", "A Bader charge is not an oxidation state: in a salt it's usually smaller, and in an alloy it also counts how the atoms share the space.", "Our own script averages the atoms' charges, and gives any maximum of the density on a bond between two like atoms of a non-metal or metalloid to those atoms.", "Electrons between the atoms, as in an electride, count as an atom's unless the density has a maximum there.", "The remaining notes are on the crystal's structure and ground state.", "r²SCAN can give a metal moments that are too large, or that the real one lacks, and can choose the wrong order.", "r²SCAN's large moments on V made several metals' volumes over 5% too large in our tests."], "structure": {"cell": {"a": 2.983, "c": 14.943}, "sites": [["V", "1a", 0, 0, 0], ["V", "2g", 0, 0, 0.1994], ["V", "2g", 0, 0, 0.3979], ["Mn", "2h", 0.5, 0.5, 0.0994], ["Mn", "2h", 0.5, 0.5, 0.2978], ["Ru", "1d", 0.5, 0.5, 0.5]], "relaxed_in": "r²SCAN", "starting_structure": "a calculated one from the Open Quantum Materials Database"}, "values": {"mean_charges_e": {"V": 0.7, "Mn": -0.56, "Ru": -1.24}, "charges_of_unlike_sites_e": {"V1": 0.59, "V2": 0.6, "V3": 0.84}, "mean_basin_volumes_Å3": {"V": 11.1, "Mn": 14.7, "Ru": 18.4}}, "ground_state": {"method": "r²SCAN", "program": "our DFT code", "energy_above_hull_meV_per_atom": 9, "magnetic_order": "ferrimagnetic"}, "run_times": {"this_property": ["Our DFT code, r²SCAN single point with Bader charges (10 atoms, 676 k-points, spin-polarised): 1.7 min on 4 vCPUs (AMD EPYC)."]}}